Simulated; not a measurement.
{"formula": "La2HfPt4Ge3", "space_group": "P-4m2", "property": "orbital make-up of the electronic states", "method": {"name": "r²SCAN, with Löwdin's projections of the states", "program": "our DFT code", "known_error": "In our tests on 61 crystals, our DFT code and VASP agreed within 0.05 eV on a centre and 1 point on a share nine times in ten, but another choice of orbitals often changes a share by 10 to 60% of itself, and typically moves a centre by 0.1 eV, or by 0.3 for an early metal's d and 0.7 for a metal's p."}, "notes": ["Our DFT code projects the states on free atoms' orbitals, made orthogonal by Löwdin's method, and our own script averages over energy, so counts and shares are approximate.", "A shell's centre is the mean energy of the middle 80% of its filled states, over all its element's atoms, and its marks are the means around their 10% and 90% points. Its count includes its share of the bonds, so a formally empty shell has one too.", "Energies are from the Fermi level, and states are counted down to −12 eV, or −17 for La 5d, Hf 5d, Ge 4s and Ge 4p. A shell may have gaps between its marks, so its centre is a mean and needn't be a level. Weight in a distant band can pull a mark far out, and the centre too.", "Densities of states are of both spins, and are converged to about 5%, except beside narrow peaks and in dips. Those at the Fermi level are averaged over about 0.1 eV, so beside a steep edge they take in its tail.", "The rest of the states lies in shells that aren't named, such as most elements' outer s, or in no orbital, as between the atoms. Most metals' empty p shells aren't projected on, so their neighbours' counts and shares take in part of that weight.", "The d shell of La is wide enough to take in part of the neighbours' states, so its weight in the filled states and at the Fermi level can be too high.", "The f shell of La is empty in the free atom, so its count is mixed in from other states, and its weight in the filled states and at the Fermi level depends much on the projection.", "These states are calculated without spin–orbit coupling, which would split Hf 5d and Pt 5d."], "structure": {"cell": {"a": 4.369, "c": 10.573}, "sites": [["La", "2g", 0, 0.5, 0.2646], ["Hf", "1a", 0, 0, 0], ["Pt", "1c", 0.5, 0.5, 0.5], ["Pt", "1d", 0, 0, 0.5], ["Pt", "2g", 0, 0.5, 0.8595], ["Ge", "1b", 0.5, 0.5, 0], ["Ge", "2g", 0, 0.5, 0.6258]], "relaxed_in": "r²SCAN", "starting_structure": "a calculated one from the Alexandria database"}, "values": {"filled_shells": {"La 5d": {"electrons_per_atom": 2.1, "centre_eV": -2.63, "lower_mark_eV": -7.4, "upper_mark_eV": -0.3}, "La 4f": {"electrons_per_atom": 0.2, "centre_eV": -2.15, "lower_mark_eV": -5.1, "upper_mark_eV": -0.2}, "Hf 5d": {"electrons_per_atom": 2.9, "centre_eV": -2.9, "lower_mark_eV": -6.1, "upper_mark_eV": -0.3}, "Pt 5d": {"electrons_per_atom": 8.9, "centre_eV": -3.94, "lower_mark_eV": -5.4, "upper_mark_eV": -2.0}, "Ge 4s": {"electrons_per_atom": 1.4, "centre_eV": -9.31, "lower_mark_eV": -10.5, "upper_mark_eV": -3.1}, "Ge 4p": {"electrons_per_atom": 2.9, "centre_eV": -3.69, "lower_mark_eV": -6.1, "upper_mark_eV": -0.7}}, "states_at_the_fermi_level_per_eV_per_atom": 0.65, "mean_states_per_eV_per_atom_in_ranges_from_the_fermi_level": {"−1.5 to 0 eV": 0.58, "−0.3 to 0 eV": 0.69, "0 to 0.3 eV": 0.65, "0 to 1.5 eV": 0.41}, "shares_at_the_fermi_level_percent": {"La 5d": 25, "Pt 5d": 21, "Ge 4p": 19, "Hf 5d": 16, "La 4f": 4, "Ge 4s": 3, "the rest": 11}, "states_at_the_fermi_level_per_eV_per_atom_of_its_element": {"La 5d": 0.81, "La 4f": 0.12, "Hf 5d": 1.05, "Pt 5d": 0.34, "Ge 4s": 0.06, "Ge 4p": 0.42}}, "ground_state": {"method": "r²SCAN", "program": "our DFT code", "energy_above_hull_meV_per_atom": 99, "magnetic_order": "none"}, "notes_on_the_results": {"notes": ["Within 1.5 eV of the Fermi level the density of states, per eV and atom and averaged over about 0.1 eV, is highest (0.75) at −0.15 eV. It stays above half of that from −1.78 to +0.62 eV, which reaches beyond those 1.5 eV. Within 1.5 eV of the Fermi level it is lowest (0.16) at +0.85 eV."]}, "run_times": {"this_property": ["Our DFT code, r²SCAN single point with density of states (10 atoms, 256 k-points, 1,575-point k-mesh for the density of states): 42 s on 16 vCPUs (AMD EPYC)."]}}